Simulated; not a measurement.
{"formula": "Pb7Cl2F12", "space_group": "P-6", "property": "refractive index and optical absorption", "method": {"name": "r²SCAN by independent particles, moved to HSE06's gap, without excitons, local fields, phonons or spin–orbit coupling", "program": "dft", "known_error": "In our tests on 54 crystals with direct gaps over 1.2 eV, it missed the refractive index measured below the gap by 3% on average, while Abbe numbers were about a quarter too high, and absorption near the edge was often only half the measured."}, "notes": ["If p, d or f levels of Pb form a band edge, spin–orbit coupling mixes them, which can brighten a weak or forbidden transition, though not one that parity forbids.", "The onsets share the error of HSE06's gap. In our tests on ten halides of Tl or Pb, HSE06 without spin–orbit coupling missed the measured gap by 0.3 eV on average, either way.", "In our tests on five halides of Tl or Pb, HSE06's gap with the coupling was 0.4 to 1.0 eV narrower than the measured one.", "The remaining notes are on the crystal's structure and ground state.", "Without spin–orbit coupling, the gap in r²SCAN of a halide of Tl or Pb is typically about 10% too narrow.", "With spin–orbit coupling a gap in r²SCAN is usually too narrow, so it needn't be nearer the real one than the gap without."], "caution": "Some of these results are doubtful; see the notes after them.", "structure": {"cell": {"a": 10.253, "c": 3.972}, "sites": [["Pb", "1a", 0, 0, 0], ["Pb", "3j", 0.4147, 0.1069, 0], ["Pb", "3k", 0.1132, 0.7143, 0.5], ["Cl", "1c", "1/3", "2/3", 0], ["Cl", "1f", "2/3", "1/3", 0.5], ["F", "3j", 0.1135, 0.278, 0], ["F", "3j", 0.432, 0.3836, 0], ["F", "3k", 0.0374, 0.4254, 0.5], ["F", "3k", 0.2073, 0.1302, 0.5]], "relaxed_in": "r²SCAN", "starting_structure": "a measured one from the Crystallography Open Database"}, "values": {"refractive_index_at_long_wavelengths": 1.93, "electronic_permittivity": 3.71, "refractive_index_at_589_nm": 1.97, "refractive_index_at_589_nm_by_polarisation": {"across c": 1.96, "along c": 1.99}, "birefringence_at_long_wavelengths": 0.028, "birefringence_at_589_nm": 0.031, "abbe_number": 32, "onset_of_direct_absorption_at_1_per_μm_eV": 5.47, "onset_above_band_gap_eV": 0.08, "onset_of_direct_absorption_at_10_per_μm_eV": 5.71, "direct_absorption_at_589_nm_per_μm": 0, "efficiency_of_an_ideal_solar_cell_0.5_μm_thick_by_direct_absorption_percent": 0.0}, "ground_state": {"method": "r²SCAN", "program": "dft", "energy_above_hull_meV_per_atom": 0, "magnetic_order": "none"}, "notes_on_the_results": {"notes": ["Every transition is moved up by 0.71 eV, which makes the least direct gap 5.42 eV, as in HSE06. The band gap in HSE06 is 5.39 eV, and without phonons nothing is absorbed between the two.", "The transition across r²SCAN's least direct gap, at A, is forbidden or nearly so: its Kane energy 2|p|²/m is under 0.01 eV. The first transition at that point whose mean Kane energy is 1 eV or more lies 0.26 eV higher.", "The polarisations' onsets lie close together: their spread, from where one reaches 1 per μm to where all do, is 0.06 eV.", "Up to 12 eV, the mean ε₂, smoothed, has peaks of 5.2 at 7.0 eV and 7.1 at 8.3 eV.", "Spin–orbit coupling, which is left out, narrows the least direct gap by 0.41 eV, and may move the onsets by as much."]}, "run_times": {"this_property": ["HSE06 single point with band energies (21 atoms, 20 k-points, bands at 5 k-points): 68 s on 16 vCPUs (AMD EPYC).", "r²SCAN single point with independent-particle optics, 2 runs (21 atoms, 63 k-points): 38 s (1 k-point for the optics, 44 empty bands) and 18 min (73 empty bands) on 4 vCPUs (AMD EPYC).", "Together these used 94 vCPU-minutes."]}}